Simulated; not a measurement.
{"material": "amorphous Si₆₇Zr₁₇Al₉Ca₇ oxynitride with 28% N", "nominal_atomic_percent": {"Al": 3.39, "Ca": 2.64, "N": 17.45, "O": 44.87, "Si": 25.25, "Zr": 6.41}, "how_its_cells_were_made": "The learned potential PET-MAD-S 1.6 cooled 6 melts of about 100 atoms (starting temperature 4000 to 4200 K) at 87 to 92 K/ps, with its pressure corrected to DFT's, to 45% of their starting temperature, and then to 300 K in a few ps. VASP, in r²SCAN+rVV10 without spin, then relaxed each glass's atoms and volume at 0 K. Springs kept the hot anions from pairing. So fast a quench leaves more disorder than a real glass has, and the composition may really crystallise or unmix.", "cell": "Number 2 of 6. One cell's values scatter about the glass's.", "atoms_in_the_cell": {"Al": 4, "Ca": 2, "N": 18, "O": 45, "Si": 25, "Zr": 7}, "structure": {"method": "A learned potential's quench, last relaxed in r²SCAN+rVV10 by our DFT code.", "cubic_cell_side_angstrom": 10.691, "positions_angstrom": {"Al": [[6.03, 5.38, 0.42], [2.46, 10.69, 8.63], [3.93, 2.88, 6.65], [5.78, 3.28, 8.64]], "Ca": [[10.33, 1.65, 9.66], [1.76, 8.91, 2.95]], "N": [[1.53, 10.58, 5.52], [8.94, 8.91, 5.34], [9.4, 0.86, 6.64], [10.67, 5.16, 9.68], [10.49, 8.02, 0.09], [7.6, 8.76, 0.0], [7.74, 9.66, 2.64], [5.86, 2.09, 10.11], [8.08, 3.25, 5.48], [3.6, 0.29, 10.01], [5.94, 10.24, 8.76], [8.5, 7.13, 3.47], [3.5, 9.92, 7.31], [2.05, 7.67, 6.57], [2.65, 8.41, 0.65], [2.43, 2.74, 5.51], [2.24, 5.53, 0.65], [8.12, 9.03, 7.88]], "O": [[4.19, 6.27, 5.35], [8.45, 3.0, 10.58], [8.59, 4.33, 3.06], [5.08, 2.19, 2.96], [4.9, 4.35, 7.22], [0.07, 0.74, 1.06], [7.72, 5.12, 7.41], [5.82, 9.26, 6.14], [4.01, 4.25, 1.9], [2.64, 4.86, 8.56], [1.81, 4.37, 3.23], [7.26, 1.31, 1.6], [1.48, 5.27, 5.67], [6.97, 6.73, 5.75], [5.51, 7.75, 3.49], [6.54, 0.53, 4.24], [3.33, 8.72, 4.62], [10.3, 9.18, 2.79], [9.54, 5.82, 1.25], [2.55, 0.1, 1.72], [9.71, 3.13, 7.86], [5.87, 4.63, 3.83], [4.81, 7.66, 8.0], [3.19, 6.93, 2.79], [1.4, 1.47, 3.39], [10.57, 3.37, 4.6], [7.08, 6.2, 1.55], [4.92, 9.61, 1.33], [1.84, 2.75, 1.13], [0.45, 7.45, 4.41], [10.68, 9.58, 7.26], [5.28, 2.5, 5.56], [4.44, 1.98, 8.11], [6.38, 3.78, 1.36], [1.28, 9.79, 9.53], [1.87, 7.1, 9.23], [10.16, 6.58, 6.72], [3.81, 0.62, 4.48], [8.68, 0.16, 9.86], [4.81, 6.67, 0.61], [8.57, 6.48, 9.43], [7.26, 2.63, 7.85], [8.87, 1.62, 3.5], [1.27, 1.16, 7.94], [6.38, 4.7, 9.58]], "Si": [[1.33, 8.35, 10.17], [7.66, 0.62, 3.01], [0.42, 0.39, 6.79], [9.12, 9.8, 6.77], [9.04, 3.15, 4.11], [7.05, 2.45, 0.5], [2.58, 9.22, 6.06], [1.62, 5.49, 9.67], [7.55, 9.76, 9.3], [5.07, 9.26, 7.59], [2.3, 1.21, 4.72], [8.45, 5.84, 2.43], [4.09, 7.32, 4.14], [3.51, 9.96, 0.65], [0.82, 6.77, 5.87], [5.34, 3.73, 2.64], [3.27, 6.85, 1.12], [1.41, 1.28, 1.78], [9.7, 8.19, 3.95], [9.86, 6.47, 10.49], [5.02, 0.9, 9.33], [2.38, 4.19, 1.74], [5.2, 1.43, 4.38], [1.4, 3.92, 4.75], [8.58, 2.41, 6.88]], "Zr": [[9.3, 9.65, 0.94], [6.49, 4.64, 5.78], [6.98, 8.54, 4.71], [3.49, 6.34, 7.35], [8.35, 7.03, 7.27], [6.45, 8.36, 1.56], [8.65, 4.38, 9.05]]}}, "density": {"method": "The volume that VASP's r²SCAN+rVV10 gave after the learned potential's quench.", "known_error": "It was 4% from the measured density (root mean square) in 45 oxide glasses and dense films.", "g_per_cm3": 3.4}, "thermal_conductivity": {"method": "Calculated by the harmonic theory of Allen and Feldman, in r²SCAN+rVV10 without spin, by our plane-wave PAW DFT code. That relaxed the cell's atoms again at its volume, to 0.003 eV/Å, and found its force constants by perturbation theory, at 500 eV and Γ. They were interpolated to 4×4×4 wavevectors, with the long-ranged forces of the Born charges. A mode's diffusivity sums its couplings to the others by the heat flux, and we gave that sum's delta function a Gaussian's standard deviation of 1.5 meV, which is four spacings of the lower half of the modes. The modes have Bose–Einstein statistics, and the structure is frozen at every temperature. Anharmonicity, the long free paths of sound waves, any electrons' heat and a film's interfaces are left out.", "known_error": "It usually reads low, and it failed its check on films. For about 55 bulk oxide glasses at room temperature, it gave a median 0.8 of the measured value, and 0.65 to 1.1 for eight in ten. About a quarter of those were measured as diffusivities, which we multiplied by our own heat capacities. For 19 oxide and nitride films the median was 0.8 too, but that range was 0.5 to 1.6, and it predicted the changes between one laboratory's films no better than assuming none. In–Zn and In–Ga–Zn oxides read 0.45 to 0.75, and no oxide of Hf or Zr could be checked. Other temperatures are nearly unchecked, and the cold values can be much lower still, as Si₃N₄'s was at 100 K.", "at_300_k_w_per_m_k": 0.993, "along_x_y_and_z_at_300_k_w_per_m_k": [0.973, 0.947, 1.06], "by_temperature_w_per_m_k": {"100 K": 0.438, "150 K": 0.643, "200 K": 0.795, "250 K": 0.908, "300 K": 0.993, "400 K": 1.11, "500 K": 1.18, "600 K": 1.22}}, "dielectric_response": {"method": "Perturbation theory in r²SCAN+rVV10 by our DFT code, on a shifted 2×2×2 mesh, with the ions' part from the harmonic modes at Γ. One soft mode can dominate that part in a cell.", "known_error": "These weren't themselves checked against measurements. In 356 oxide cells both constants were a median 2% above those of a method in VASP, whose static constant erred by about 25% against measured oxides. That one was 1.6 to 1.8 times too high for five of nine films with much La or Zr, and only 0.4 to 0.6 of the four highest measured constants, those of Nb₂O₅, SrTa₂O₆, LaLuO₃ and a bismuth borate.", "electronic_dielectric_constant": 3.4, "static_dielectric_constant": 9.64, "mean_born_charges_e": {"Al": 2.83, "Ca": 2.52, "N": -2.34, "O": -2.0, "Si": 3.37, "Zr": 4.52}}, "run_times": ["r²SCAN+rVV10 relaxation, perturbation theory with a field and Allen–Feldman sums in our DFT code (101 atoms): 362 s on 16 vCPUs (AMD EPYC)."]}